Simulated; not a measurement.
{"formula": "Y2Au3Al4Sn", "space_group": "P-4m2", "property": "electric field gradients and quadrupole couplings", "method": {"name": "r²SCAN", "program": "dft", "known_error": "These runs use's own PAW data, which differ from the ground state's."}, "notes": ["The gradients are for atoms at rest. Vzz is the tensor's principal value of largest size. A coupling is the size of eQVzz/h, for the isotope's tabulated quadrupole moment Q (Stone, IAEA, INDC(NDS)-0833, 2021). A site's number counts its element's sites in the structure's order.", "Spin–orbit coupling is left out, which can move the gradients at and beside Au and Sn. In our tests it moved some heavy elements' by next to nothing, and Bi's in Bi₂Se₃ by over half."], "caution": "Some of these results are doubtful; see the notes after them.", "structure": {"cell": {"a": 4.283, "c": 10.959}, "sites": [["Y", "2g", 0, 0.5, 0.2573], ["Au", "1a", 0, 0, 0], ["Au", "2g", 0, 0.5, 0.6299], ["Al", "1c", 0.5, 0.5, 0.5], ["Al", "1d", 0, 0, 0.5], ["Al", "2g", 0, 0.5, 0.8502], ["Sn", "1b", 0.5, 0.5, 0]], "relaxed_in": "r²SCAN", "starting_structure": "a guess, made by putting other elements into a known structure and scaling its cell"}, "values": {"sites": {"Y": {"Vzz_1e21_V_per_m2": 5.53, "asymmetry": 0.23}, "Au1": {"Vzz_1e21_V_per_m2": -19.1, "asymmetry": 0.0, "Vzz_axis": "along c", "isotope": "197Au", "quadrupole_coupling_size_MHz": 253, "highest_NQR_line_MHz": 127}, "Au2": {"Vzz_1e21_V_per_m2": 3.52, "asymmetry": 0.42, "Vzz_axis": "along c (towards a neighbouring Al)", "isotope": "197Au", "quadrupole_coupling_size_MHz": 46.6, "highest_NQR_line_MHz": 24.0}, "Al1": {"Vzz_1e21_V_per_m2": -0.47, "asymmetry": 0.0, "isotope": "27Al", "quadrupole_coupling_size_MHz": 1.67, "highest_NQR_line_MHz": 0.502}, "Al2": {"Vzz_1e21_V_per_m2": -0.58, "asymmetry": 0.0, "isotope": "27Al", "quadrupole_coupling_size_MHz": 2.04, "highest_NQR_line_MHz": 0.612}, "Al3": {"Vzz_1e21_V_per_m2": -1.34, "asymmetry": 0.72, "isotope": "27Al", "quadrupole_coupling_size_MHz": 4.76, "highest_NQR_line_MHz": 1.32}, "Sn": {"Vzz_1e21_V_per_m2": -14.9, "asymmetry": 0.0}}}, "ground_state": {"method": "r²SCAN", "program": "dft", "energy_above_hull_meV_per_atom": 66, "magnetic_order": "none"}, "notes_on_the_results": {"notes": ["At Au2, a coarser mesh of k-points changes the gradient by 5%.", "By Löwdin's projections in the DFT code, Au1's d orbitals hold 9.59 electrons, and dxy + dx²−y² − (dxz + dyz)/2 − dz² is +0.02, with z along the axis of Vzz; Au2's d orbitals hold 9.53 electrons, and dxy + dx²−y² − (dxz + dyz)/2 − dz² is +0.02, with z along the axis of Vzz. These counts move charge from anions to cations, so they compare only between sites with like neighbours, and to about 0.03 electron. A positive imbalance makes Vzz more positive, but uneven p orbitals, which aren't counted, often outweigh it.", "The gradient at Au1 and Au2 is less sure than the known error says. Those of linear gold(I) were 11 to 38% too small, and those of square-planar gold(III) up to 1.9 mm/s off, most of all where the measured one is near zero.", "At Y, Al1, Al2, Al3 and Sn, a coarser mesh of k-points may change the gradient by up to a quarter, or by 0.04 × 10²¹ V/m² where it is small."]}, "run_times": {"this_property": ["r²SCAN single point with electric field gradients (10 atoms, 1,960 k-points): 63 s on 4 vCPUs (Intel Xeon).", "r²SCAN single point with electric field gradients on a coarser k-mesh as a check (10 atoms, 968 k-points): 2.2 min on 4 vCPUs (Intel Xeon).", "r²SCAN single point (10 atoms, 432 k-points): 25 s on 4 vCPUs (AMD EPYC).", "Together these used 15 vCPU-minutes."]}}